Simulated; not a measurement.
{"formula": "(H3O)SbF6", "space_group": "I2_13", "property": "effective masses", "method": {"name": "r²SCAN+rVV10 without spin–orbit coupling or phonons, as the bare bands' conductivity masses, averaged over each edge's carriers at 300 K", "program": "The DFT code and BoltzTraP2 26.3.1"}, "notes": ["The distance to the next band is the least at one k-point, among the states within 0.1 eV of the edge.", "A density-of-states mass gives the effective density of states at 300 K, and can lie under the conductivity mass where a band isn't parabolic.", "The remaining notes are on the crystal's structure and ground state.", "In a crystal of molecules, the gap in r²SCAN+rVV10 was typically 35 to 45% narrower than by G₀W₀ in our tests."], "caution": "Some of these results are doubtful; see the notes after them.", "structure": {"cell": {"a": 9.943}, "sites": [["Sb", "8a", 0.2489, 0.2489, 0.2489], ["O", "8a", -0.0059, -0.0059, -0.0059], ["H", "24c", 0.0459, 0.4465, 0.9247], ["F", "24c", 0.1032, 0.1492, 0.3144], ["F", "24c", 0.1008, 0.3576, 0.8038]], "relaxed_in": "r²SCAN+rVV10", "starting_structure": "a measured one from the Crystallography Open Database"}, "values": {"electron_mass_mₑ": 0.81, "electron_density_of_states_mass_mₑ": 0.79, "effective_density_of_conduction_states_at_300_K_per_cm3": 1.8e+19, "conduction_bottom_at": "Γ", "distance_to_the_next_conduction_band_eV": 0.93, "hole_mass_mₑ": 9.2, "hole_density_of_states_mass_mₑ": 6.3, "effective_density_of_valence_states_at_300_K_per_cm3": 4e+20, "valence_top_at": "H", "distance_to_the_next_valence_band_eV": 0.03}, "ground_state": {"method": "r²SCAN+rVV10", "program": "dft", "energy_above_hull_meV_per_atom": 0, "magnetic_order": "none"}, "notes_on_the_results": {"notes": ["The remaining notes are on the crystal's structure and ground state.", "Its volume ends 5% smaller than in the measured structure from which it began. The calculation leaves out thermal and zero-point expansion."], "on_the_method": {"known_error": "We have no test on crystals of molecules or on bands as narrow as its holes', whose masses depend strongly on the functional, and whose real carriers often hop as small polarons."}}, "run_times": {"this_property": ["r²SCAN+rVV10 single point with band energies, 5 runs (44 atoms, 3×3×3 k-mesh): from 11 s (bands at 32 k-points) to 3.5 min (bands at 320 k-points) on 16 vCPUs, summing to 7.0 min.", "BoltzTraP2, band interpolation and Boltzmann transport (44 atoms, 13 bands, 93 irreducible k-points): 4 s on 4 vCPUs (AMD EPYC).", "Together these used 1.9 vCPU-hours."]}}